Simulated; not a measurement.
{"material": "Pd2HfAl", "space_group": "Fm-3m (225)", "method": "Plane-wave PAW DFT in our DFT code, on a perfect, fully ordered crystal, which may really be disordered, or stable only at another pressure or temperature. The main method, r²SCAN, relaxed it at 0 K within its space group, and searched its primitive cell for a lower electronic or magnetic state. Its Fermi surface is in r²SCAN, PBEsol, LAK (the meta-GGA of Lebeda, Aschebrock and Kümmel), HSE06 and r²SCAN with spin–orbit coupling, all from that structure and any moments, with no further search. Spin–orbit coupling is left out unless it's named. The interpolated bands were cut into sheets at a row of energies, for a thermal mean at 295 K, and Chambers's formula was summed over the electrons' semiclassical orbits on them, without magnetic breakdown. Except in any section on phonons, the scattering isn't calculated. Every state is assumed to have either the same mean free path λ or the same relaxation time, whose size then cancels from the weak-field Hall coefficient.", "definitions": "The Hall tensor R is that of E = (R B) × J, and is negative for electrons. Its mean is a third of its trace. The Hall density is 1/|eR|, from that mean, and counts the carriers only for a single round pocket. ρλ is the resistivity times an equal path, and its mean is that of the mean conductivity. The Hall mobility is the size of the mean R over the mean resistivity, so in an anisotropic metal it mixes directions. It's left out where the anisotropy is extreme, or puts it above the mobility for every choice of axes. The ballistic conductance is per area of the named plane. x lies along a, y in the plane of a and b, and z at right angles to both.", "tests": "Our tests, as shares of a Hall tensor's largest component (or of 0.5e-10 m³/C, if that is more), for assumed scattering: in the main method, finer meshes and sheets moved about 4,000 metals' tensors at 0 K by a median 0.3%, about one in 100 by over 10%, and the worst by 56%. Our own sum over the triangles stands in for the orbits where the usual sheets failed, where ρλ differs over tenfold between directions, or where the tensors at 0 and 295 K lie very far apart. In PBEsol, VASP with BoltzTraP2 repeated 131 cells of up to 8 atoms within a median 2.5% for equal paths and 5% for equal times, though a tenth were over about 20% off, and the worst 73%. The finer settings moved the mean transverse magnetoresistance at 100 T nm by a median 0.3% of itself and up to 20%, where it's over 0.001%. HSE06's k-mesh is twice as coarse as the others', and neither it nor the phonons' meshes were tested.", "lab_check": "Our Hall coefficients missed their lab check, which was fixed beforehand for equal paths. In 15 nonmagnetic compounds at room temperature, two of them silicides and none an aluminide, the main method's differed from the measured ones by a median 59%, with one sign wrong, and 5 of 14 elements' signs were wrong too. For equal times the compounds' differed by 57%, with no sign wrong. With the phonons' own scattering they differed by 39%, with no sign wrong, in the 14 that gave a value. Most of the measurements are of films or were read off figures, and three doubtful ones were left out. Other studies of three of our worst misses, which we looked for only afterwards, differ from those used by up to tenfold and lie nearer to ours, so these figures may overstate our errors up to twofold.", "series": ["Crystals in Fm-3m with 1 Al, 2 Pd and 1 X in the primitive cell: Hall coefficients", "Crystals in Fm-3m with 1 Al, 1 Hf and 2 X in the primitive cell: Hall coefficients"], "doubts": ["Some of these results are doubtful; see the notes after them."], "with_the_phonons'_scattering": {"method": "The linearised Boltzmann equation was solved at 295 K, at each functional's own 0 K lattice and without spin–orbit coupling, with harmonic phonons and their couplings from density-functional perturbation theory. It leaves out thermal expansion, anharmonicity, defects and all other scattering. The mean free path is ρλ over the resistivity, averaged over three axes.", "no_result": {"r²SCAN": "Its harmonic phonons have imaginary modes, of up to 3.7i meV, beside which the scattering has no converged value.", "PBEsol": "Its harmonic phonons have imaginary modes, of up to 4.5i meV, beside which the scattering has no converged value.", "RPBE": "Its harmonic phonons have imaginary modes, of up to 2.9i meV, beside which the scattering has no converged value."}}, "Hall_coefficient_at_295_K_for_assumed_scattering_1e-10_m3_C": {"r²SCAN": {"equal_mean_free_paths": 0.123, "equal_relaxation_times": 0.329}, "PBEsol": {"equal_mean_free_paths": 0.137, "equal_relaxation_times": 0.32}, "LAK": {"equal_mean_free_paths": 0.13, "equal_relaxation_times": 0.672}, "HSE06": {"equal_mean_free_paths": 0.097, "equal_relaxation_times": 0.532}, "r²SCAN with spin–orbit coupling": {"equal_mean_free_paths": -0.027, "equal_relaxation_times": 0.0}}, "its_mean_for_equal_paths": {"sign": "It's within 0.05e-10 m³/C of zero in at least one method, so its sign is unsure.", "range_across_methods_1e-10_m3_C": 0.164, "as_percent_of_their_mean_size": 160.0}, "from_that_mean": {"r²SCAN": {"sign": "as of holes", "Hall_density_1e22_per_cm3": 50.8, "Hall_density_per_atom": 8.27, "Hall_mobility_for_each_nm_of_path_cm2_V_s": 0.11}, "PBEsol": {"sign": "as of holes", "Hall_density_1e22_per_cm3": 45.4, "Hall_density_per_atom": 7.39, "Hall_mobility_for_each_nm_of_path_cm2_V_s": 0.125}, "LAK": {"sign": "as of holes", "Hall_density_1e22_per_cm3": 47.9, "Hall_density_per_atom": 7.8, "Hall_mobility_for_each_nm_of_path_cm2_V_s": 0.11}, "HSE06": {"sign": "as of holes", "Hall_density_1e22_per_cm3": 64.6, "Hall_density_per_atom": 10.5, "Hall_mobility_for_each_nm_of_path_cm2_V_s": 0.0829}}, "by_band_in_r²SCAN_for_equal_paths": {"about": "The bands near the Fermi level, upwards in energy, but for those with next to no part. Two that a screw axis sticks together on a face of the zone count as one.", "bands": [{"percent_of_the_conductivity": 15.5, "part_of_the_mean_Hall_coefficient_1e-10_m3_C": 1.7}, {"percent_of_the_conductivity": 71.9, "part_of_the_mean_Hall_coefficient_1e-10_m3_C": -0.408}, {"percent_of_the_conductivity": 12.6, "part_of_the_mean_Hall_coefficient_1e-10_m3_C": -1.17}]}, "magnetoresistance": {"about": "The rise of the resistivity in a field, in % and to no finer than 0.001, for equal paths. It depends only on the field times the path. A mean is over fields and currents along x, y and z. These values have no lab check.", "transverse_mean": {"r²SCAN": {"100 T nm": 1.3, "1000 T nm": 42.0}, "PBEsol": {"100 T nm": 1.3, "1000 T nm": 42.0}, "LAK": {"100 T nm": 1.4, "1000 T nm": 41.0}, "HSE06": {"100 T nm": 1.4, "1000 T nm": 41.0}, "r²SCAN with spin–orbit coupling": {"100 T nm": 1.1, "1000 T nm": 41.0}}, "longitudinal_mean": {"r²SCAN": {"100 T nm": 0.76, "1000 T nm": 12.0}, "PBEsol": {"100 T nm": 0.77, "1000 T nm": 12.0}, "LAK": {"100 T nm": 0.75, "1000 T nm": 12.0}, "HSE06": {"100 T nm": 0.78, "1000 T nm": 12.0}, "r²SCAN with spin–orbit coupling": {"100 T nm": 0.59, "1000 T nm": 12.0}}}, "Fermi_surface": {"r²SCAN": {"rho_lambda_1e-16_ohm_m2": 11.1, "mean_speed_1e5_m_s": 5.41, "ballistic_conductance_1e15_S_m2": {"(001)": 0.595, "(110)": 0.674, "(111)": 0.726}}, "PBEsol": {"rho_lambda_1e-16_ohm_m2": 11.0, "mean_speed_1e5_m_s": 5.14, "ballistic_conductance_1e15_S_m2": {"(001)": 0.604, "(110)": 0.683, "(111)": 0.737}}, "LAK": {"rho_lambda_1e-16_ohm_m2": 11.9, "mean_speed_1e5_m_s": 5.21, "ballistic_conductance_1e15_S_m2": {"(001)": 0.56, "(110)": 0.635, "(111)": 0.682}}, "HSE06": {"rho_lambda_1e-16_ohm_m2": 11.6, "mean_speed_1e5_m_s": 6.18, "ballistic_conductance_1e15_S_m2": {"(001)": 0.571, "(110)": 0.646, "(111)": 0.693}}, "r²SCAN with spin–orbit coupling": {"rho_lambda_1e-16_ohm_m2": 11.6, "mean_speed_1e5_m_s": 5.32, "ballistic_conductance_1e15_S_m2": {"(001)": 0.571, "(110)": 0.648, "(111)": 0.697}}}, "at_0_K": {"Hall_coefficient_1e-10_m3_C": {"r²SCAN": {"equal_mean_free_paths": 0.12, "equal_relaxation_times": 0.307}}, "largest_change_of_a_component_with_finer_meshes_and_sheets_in_r²SCAN": {"equal_mean_free_paths": {"1e-10_m3_C": 0.001, "percent_of_the_largest_component": 0.7}, "equal_relaxation_times": {"1e-10_m3_C": 0.001, "percent_of_the_largest_component": 0.4}}}, "copper_calculated_likewise": {"Hall_coefficient_at_295_K_1e-10_m3_C": {"with_the_phonons'_scattering": {"r²SCAN": -0.399, "PBEsol": -0.389, "RPBE": -0.477}, "equal_mean_free_paths": {"r²SCAN": -0.357, "PBEsol": -0.358, "LAK": -0.35, "HSE06": -0.375}, "equal_relaxation_times": {"r²SCAN": -0.452, "PBEsol": -0.453, "LAK": -0.444, "HSE06": -0.472}}, "transverse_magnetoresistance_at_100_T_nm_percent": {"r²SCAN": 0.027, "PBEsol": 0.027, "LAK": 0.027, "HSE06": 0.028}}, "structure_in_r²SCAN": {"conventional_cell": {"lengths_A": [6.3861, 6.3861, 6.3861], "angles_deg": [90.0, 90.0, 90.0]}, "primitive_vectors_A": [[0.0, 3.193, 3.193], [3.193, 0.0, 3.193], [3.193, 3.193, 0.0]], "fractional_sites": [["Hf", 0.5, 0.5, 0.5], ["Al", 0.0, 0.0, 0.0], ["Pd", 0.25, 0.25, 0.25], ["Pd", 0.75, 0.75, 0.75]]}, "notes_on_the_results": {"doubts": ["Its lattice has imaginary harmonic phonons at 295 K in r²SCAN, PBEsol and RPBE, of up to 4.5i meV. Whether the real crystal keeps this structure wasn't calculated.", "In r²SCAN its bands' parts of the mean Hall coefficient for equal paths nearly cancel, so unequal scattering could change even its sign."]}, "run_times": ["r²SCAN relaxation of the crystal, with a search for lower electronic states, in our DFT code (4 atoms): 40 s on 32 vCPUs (AMD EPYC).", "r²SCAN Fermi sheets at 295 K, with their orbits in a magnetic field, in our DFT code (4 atoms): 535 s on 16 vCPUs (AMD EPYC 9755).", "r²SCAN Fermi sheets at 0 K, with their orbits in a magnetic field, in our DFT code, 2 runs (4 atoms): 34 to 36 s each on 16 vCPUs (AMD EPYC, Intel Xeon).", "PBEsol Fermi sheets at 295 K, with their orbits in a magnetic field, in our DFT code (4 atoms): 107 s on 16 vCPUs (AMD EPYC 9R45).", "LAK Fermi sheets at 295 K, with their orbits in a magnetic field, in our DFT code (4 atoms): 114 s on 16 vCPUs (Intel Xeon).", "HSE06 Fermi sheets at 295 K, with their orbits in a magnetic field, in our DFT code (4 atoms): 170 s on 16 vCPUs (AMD EPYC 9R45).", "r²SCAN with spin–orbit coupling Fermi sheets at 295 K, with their orbits in a magnetic field, in our DFT code (4 atoms): 118 s on 16 vCPUs (Intel Xeon).", "r²SCAN phonons and their Hall coefficient, in our DFT code (4 atoms): 570 s on 32 vCPUs (AMD EPYC).", "PBEsol relaxation of the crystal, with a search for lower electronic states, in our DFT code (4 atoms): 30 s on 32 vCPUs (AMD EPYC).", "PBEsol phonons and their Hall coefficient, in our DFT code (4 atoms): 1,331 s on 32 vCPUs (Intel Xeon).", "RPBE relaxation of the crystal, with a search for lower electronic states, in our DFT code (4 atoms): 21 s on 32 vCPUs (AMD EPYC).", "RPBE phonons and their Hall coefficient, in our DFT code (4 atoms): 959 s on 32 vCPUs (AMD EPYC 9755)."]}